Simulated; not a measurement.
{"formula": "Ti3Ni3GeSi2", "space_group": "P-62m", "property": "electric field gradients and quadrupole couplings", "method": {"name": "r²SCAN", "program": "our DFT code", "known_error": "In our tests on 74 crystals, 83 quadrupole couplings of various elements lay typically 10% from the measured ones, and within 25% four times in five, though small ones can be far off."}, "notes": ["The gradients are for atoms at rest. Vzz is the tensor's principal value of largest size. A coupling is the size of eQVzz/h, for the isotope's tabulated quadrupole moment Q (Stone, IAEA, INDC(NDS)-0833, 2021).", "The gradient at Ni is less sure than the known error says. In our repeats of gradients over 0.3 × 10²¹ V/m² that passed our other checks, our DFT code's and VASP's sizes differed by over a quarter at 17 of 48 sites of Ni and 12 of 44 of Ir, against 4% of all others."], "caution": "Some of these results are doubtful; see the notes after them.", "values": {"sites": {"Ti": {"Vzz_1e21_V_per_m2": -1.52, "asymmetry": 0.84, "Vzz_axis": "at right angles to c", "isotope": "49Ti", "quadrupole_coupling_size_MHz": 9.08, "highest_NQR_line_MHz": 1.8}, "Ni": {"Vzz_1e21_V_per_m2": -1.08, "asymmetry": 0.83, "isotope": "61Ni", "quadrupole_coupling_size_MHz": 4.24, "highest_NQR_line_MHz": 2.35}, "Ge": {"Vzz_1e21_V_per_m2": -4.35, "asymmetry": 0.0, "isotope": "73Ge", "quadrupole_coupling_size_MHz": 20.6, "highest_NQR_line_MHz": 3.44}, "Si": {"Vzz_1e21_V_per_m2": -0.54, "asymmetry": 0.0}}}, "structure": {"cell": {"a": 6.093, "c": 3.705}, "sites": [["Ti", "3f", 0.4296, 0, 0], ["Ni", "3g", 0.7448, 0, 0.5], ["Ge", "1a", 0, 0, 0], ["Si", "2d", "1/3", "2/3", 0.5]], "relaxed_in": "r²SCAN", "starting_structure": "a calculated one from the Open Quantum Materials Database"}, "ground_state": {"method": "r²SCAN", "program": "our DFT code", "energy_above_hull_meV_per_atom": 62, "magnetic_order": "none"}, "notes_on_the_results": {"notes": ["At Ni, Ge and Si, a coarser mesh of k-points may change the gradient by up to a quarter, or by 0.04 × 10²¹ V/m² where it is small.", "Where the asymmetry is near 1, Vzz's sign and axis say little."]}, "run_times": {"this_property": ["Our DFT code, r²SCAN single point with electric field gradients (9 atoms, 4,312 k-points): 20 s on 16 vCPUs (AMD EPYC).", "Our DFT code, r²SCAN single point with electric field gradients (9 atoms, 2,057 k-points): 49 s on 4 vCPUs (AMD EPYC).", "Together these used 8.6 vCPU-minutes."]}}